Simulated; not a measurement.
{"series": "A free film of wurtzite (P6₃mc) ZnO with (10-10) faces, 6 layers of cations thick, at its crystal's own lattice, bare", "what_changes": "the cell, in which a larger one allows more reconstructions", "about": "These values are gathered from the members' own records, and the series may have further members that aren't given here. A pair of members is compared in the methods that have both. The methods disagree on it if two put it in opposite orders, each by more than any stated margin, and it's otherwise too close to tell if one is within that margin. Signs are counted likewise. A percentage is null where the mean size is within the margin. Agreement between methods doesn't show that they're right.", "quantities": [{"quantity": "the mean surface energy of its two faces, in J/m²", "methods_and_checks": ["Single points, in VASP unless another code is named, on r²SCAN+rVV10 structures that the learned potential PET-MAD searched, at 0 K with static nuclei. One-shot HSE06 is HSE06's energy and levels on r²SCAN+rVV10's orbitals, without self-consistency. r²SCAN+rVV10's bare surface energies, as means over Wulff shapes, against 17 measured on oxides, nearly all by calorimetry on powders: 28% off on average (our mark is 25%), and 7 are too large in size; the changes between them are 79% off (mark 50%), and 37 of 49 go the right way. This missed our marks. The measurements disagree too: monoclinic ZrO2 has 3.45 J/m² by its heat of solution (Radha et al., 2009), and 1.93 by that of adsorbing water (Drazin and Castro, 2015). r²SCAN+rVV10's shifts of the outer atoms, against 18 from diffraction on TiO2, Al2O3, MgO and ZnO: 64% off on average (our mark is 40%), and 12 are too large in size; 16 of 18 have the right sign. This missed our marks. A search with twice the effort, from another seed, found a lower form, by over 0.02 J/m², in 0 of 40 bare films that keep their phase. The largest gain was 0.00 J/m², or 0% of their mean surface energy. The records give the forms so found, but a film with no such start may have missed as much."], "members": [{"member": "1×1", "r²SCAN+rVV10": 1.292, "r²SCAN": 1.117, "PBEsol": 1.0, "LDA": 1.134, "one-shot HSE06": 1.009}, {"member": "2×1", "r²SCAN+rVV10": 1.293, "r²SCAN": 1.118, "PBEsol": 1.0, "LDA": 1.133, "one-shot HSE06": 1.009}], "agreement": {"margin": 0.02, "all methods": {"on_each_member's_sign": {"agree": 2, "disagree": 0}, "on_each_pair's_order": {"agree": 0, "disagree": 0, "too_close_to_tell": 1}}, "r²SCAN against r²SCAN+rVV10": {"on_each_member's_sign": {"agree": 2, "disagree": 0}, "on_each_pair's_order": {"agree": 0, "disagree": 0, "too_close_to_tell": 1}, "mean_difference": -0.175, "mean_absolute_difference_as_percent_of_the_mean_size": 13.5, "mean_absolute_difference_in_changes_between_members_as_percent_of_their_mean_size": null}, "PBEsol against r²SCAN+rVV10": {"on_each_member's_sign": {"agree": 2, "disagree": 0}, "on_each_pair's_order": {"agree": 0, "disagree": 0, "too_close_to_tell": 1}, "mean_difference": -0.292, "mean_absolute_difference_as_percent_of_the_mean_size": 22.6, "mean_absolute_difference_in_changes_between_members_as_percent_of_their_mean_size": null}, "LDA against r²SCAN+rVV10": {"on_each_member's_sign": {"agree": 2, "disagree": 0}, "on_each_pair's_order": {"agree": 0, "disagree": 0, "too_close_to_tell": 1}, "mean_difference": -0.159, "mean_absolute_difference_as_percent_of_the_mean_size": 12.3, "mean_absolute_difference_in_changes_between_members_as_percent_of_their_mean_size": null}, "one-shot HSE06 against r²SCAN+rVV10": {"on_each_member's_sign": {"agree": 2, "disagree": 0}, "on_each_pair's_order": {"agree": 0, "disagree": 0, "too_close_to_tell": 1}, "mean_difference": -0.284, "mean_absolute_difference_as_percent_of_the_mean_size": 21.9, "mean_absolute_difference_in_changes_between_members_as_percent_of_their_mean_size": null}}}, {"quantity": "the film's energy over the compound's usual crystal, in meV per cation", "methods_and_checks": ["Single points, in VASP unless another code is named, on r²SCAN+rVV10 structures that the learned potential PET-MAD searched, at 0 K with static nuclei. One-shot HSE06 is HSE06's energy and levels on r²SCAN+rVV10's orbitals, without self-consistency. r²SCAN+rVV10's bare surface energies, as means over Wulff shapes, against 17 measured on oxides, nearly all by calorimetry on powders: 28% off on average (our mark is 25%), and 7 are too large in size; the changes between them are 79% off (mark 50%), and 37 of 49 go the right way. This missed our marks. The measurements disagree too: monoclinic ZrO2 has 3.45 J/m² by its heat of solution (Radha et al., 2009), and 1.93 by that of adsorbing water (Drazin and Castro, 2015). r²SCAN+rVV10's shifts of the outer atoms, against 18 from diffraction on TiO2, Al2O3, MgO and ZnO: 64% off on average (our mark is 40%), and 12 are too large in size; 16 of 18 have the right sign. This missed our marks. A search with twice the effort, from another seed, found a lower form, by over 0.02 J/m², in 0 of 40 bare films that keep their phase. The largest gain was 0.00 J/m², or 0% of their mean surface energy. The records give the forms so found, but a film with no such start may have missed as much."], "members": [{"member": "1×1", "r²SCAN+rVV10": 225.9, "r²SCAN": 195.3, "PBEsol": 174.7, "LDA": 198.1, "one-shot HSE06": 176.3}, {"member": "2×1", "r²SCAN+rVV10": 225.9, "r²SCAN": 195.3, "PBEsol": 174.7, "LDA": 198.1, "one-shot HSE06": 176.3}], "agreement": {"margin": 3.0, "all methods": {"on_each_member's_sign": {"agree": 2, "disagree": 0}, "on_each_pair's_order": {"agree": 0, "disagree": 0, "too_close_to_tell": 1}}, "r²SCAN against r²SCAN+rVV10": {"on_each_member's_sign": {"agree": 2, "disagree": 0}, "on_each_pair's_order": {"agree": 0, "disagree": 0, "too_close_to_tell": 1}, "mean_difference": -30.6, "mean_absolute_difference_as_percent_of_the_mean_size": 13.5, "mean_absolute_difference_in_changes_between_members_as_percent_of_their_mean_size": null}, "PBEsol against r²SCAN+rVV10": {"on_each_member's_sign": {"agree": 2, "disagree": 0}, "on_each_pair's_order": {"agree": 0, "disagree": 0, "too_close_to_tell": 1}, "mean_difference": -51.2, "mean_absolute_difference_as_percent_of_the_mean_size": 22.7, "mean_absolute_difference_in_changes_between_members_as_percent_of_their_mean_size": null}, "LDA against r²SCAN+rVV10": {"on_each_member's_sign": {"agree": 2, "disagree": 0}, "on_each_pair's_order": {"agree": 0, "disagree": 0, "too_close_to_tell": 1}, "mean_difference": -27.8, "mean_absolute_difference_as_percent_of_the_mean_size": 12.3, "mean_absolute_difference_in_changes_between_members_as_percent_of_their_mean_size": null}, "one-shot HSE06 against r²SCAN+rVV10": {"on_each_member's_sign": {"agree": 2, "disagree": 0}, "on_each_pair's_order": {"agree": 0, "disagree": 0, "too_close_to_tell": 1}, "mean_difference": -49.6, "mean_absolute_difference_as_percent_of_the_mean_size": 22.0, "mean_absolute_difference_in_changes_between_members_as_percent_of_their_mean_size": null}}}, {"quantity": "the film's gap, in eV", "methods_and_checks": ["Single points, in VASP unless another code is named, on r²SCAN+rVV10 structures that the learned potential PET-MAD searched, at 0 K with static nuclei. One-shot HSE06 is HSE06's energy and levels on r²SCAN+rVV10's orbitals, without self-consistency. The crystals' ionisation energies in HSE06, one-shot or self-consistent, against 9 from photoemission on oxides and GaN: 7% off on average (our mark is 10%), and 3 are too large in size; the changes between them are 71% off (mark 50%), and 24 of 27 go the right way. This missed our marks. A search with twice the effort, from another seed, found a lower form, by over 0.02 J/m², in 0 of 40 bare films that keep their phase. The largest gain was 0.00 J/m², or 0% of their mean surface energy. The records give the forms so found, but a film with no such start may have missed as much. One-shot gaps are wider than self-consistent ones by 10% in TiO2, 32% in CeO2, and within 5% of them in our other compounds that had both."], "members": [{"member": "1×1", "r²SCAN+rVV10": 1.1, "one-shot HSE06": 2.45}, {"member": "2×1", "r²SCAN+rVV10": 1.11, "one-shot HSE06": 2.46}], "agreement": {"margin": 0.05, "one-shot HSE06 against r²SCAN+rVV10": {"on_each_member's_sign": {"agree": 2, "disagree": 0}, "on_each_pair's_order": {"agree": 0, "disagree": 0, "too_close_to_tell": 1}, "mean_difference": 1.35, "mean_absolute_difference_as_percent_of_the_mean_size": 122.2, "mean_absolute_difference_in_changes_between_members_as_percent_of_their_mean_size": null}}}, {"quantity": "the crystal's ionisation energy through the film's faces, as their mean, in eV", "methods_and_checks": ["Single points, in VASP unless another code is named, on r²SCAN+rVV10 structures that the learned potential PET-MAD searched, at 0 K with static nuclei. One-shot HSE06 is HSE06's energy and levels on r²SCAN+rVV10's orbitals, without self-consistency. The crystals' ionisation energies in HSE06, one-shot or self-consistent, against 9 from photoemission on oxides and GaN: 7% off on average (our mark is 10%), and 3 are too large in size; the changes between them are 71% off (mark 50%), and 24 of 27 go the right way. This missed our marks. A search with twice the effort, from another seed, found a lower form, by over 0.02 J/m², in 0 of 40 bare films that keep their phase. The largest gain was 0.00 J/m², or 0% of their mean surface energy. The records give the forms so found, but a film with no such start may have missed as much. One-shot gaps are wider than self-consistent ones by 10% in TiO2, 32% in CeO2, and within 5% of them in our other compounds that had both."], "members": [{"member": "1×1", "r²SCAN+rVV10": 6.26, "one-shot HSE06": 7.32}, {"member": "2×1", "r²SCAN+rVV10": 6.25, "one-shot HSE06": 7.31}], "agreement": {"margin": 0.05, "one-shot HSE06 against r²SCAN+rVV10": {"on_each_member's_sign": {"agree": 2, "disagree": 0}, "on_each_pair's_order": {"agree": 0, "disagree": 0, "too_close_to_tell": 1}, "mean_difference": 1.06, "mean_absolute_difference_as_percent_of_the_mean_size": 16.9, "mean_absolute_difference_in_changes_between_members_as_percent_of_their_mean_size": null}}}, {"quantity": "the mean surface stress, in N/m", "methods_and_checks": ["Single points, in VASP unless another code is named, on r²SCAN+rVV10 structures that the learned potential PET-MAD searched, at 0 K with static nuclei. One-shot HSE06 is HSE06's energy and levels on r²SCAN+rVV10's orbitals, without self-consistency. It hasn't been checked against measurements. A search with twice the effort, from another seed, found a lower form, by over 0.02 J/m², in 0 of 40 bare films that keep their phase. The largest gain was 0.00 J/m², or 0% of their mean surface energy. The records give the forms so found, but a film with no such start may have missed as much."], "members": [{"member": "1×1", "r²SCAN+rVV10": -1.33}, {"member": "2×1", "r²SCAN+rVV10": -1.38}]}, {"quantity": "the polar shift in the film's middle, as a percentage of the crystal's", "methods_and_checks": ["Single points, in VASP unless another code is named, on r²SCAN+rVV10 structures that the learned potential PET-MAD searched, at 0 K with static nuclei. One-shot HSE06 is HSE06's energy and levels on r²SCAN+rVV10's orbitals, without self-consistency. It hasn't been checked against measurements. A search with twice the effort, from another seed, found a lower form, by over 0.02 J/m², in 0 of 40 bare films that keep their phase. The largest gain was 0.00 J/m², or 0% of their mean surface energy. The records give the forms so found, but a film with no such start may have missed as much."], "members": [{"member": "1×1", "r²SCAN+rVV10": 100.0}, {"member": "2×1", "r²SCAN+rVV10": 101.0}]}]}